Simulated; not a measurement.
{"formula": "C10H9BrO2", "space_group": "P-1", "property": "effective masses", "method": {"name": "r²SCAN+rVV10 without spin–orbit coupling or phonons, as the bare bands' conductivity masses, averaged over each edge's carriers at 300 K", "program": "The DFT code and BoltzTraP2 26.3.1"}, "notes": ["A carrier's mass is the harmonic mean over directions.", "The distance to the next band is the least at one k-point, among the states within 0.1 eV of the edge.", "Coordinates of k are in the reciprocal axes of the conventional cell.", "The remaining notes are on the crystal's structure and ground state.", "In a crystal of molecules, the gap in r²SCAN+rVV10 was typically 35 to 45% narrower than by G₀W₀ in our tests."], "caution": "Some of these results are doubtful; see the notes after them.", "values": {"electron_mass_mₑ": 2.7, "electron_masses_by_direction_mₑ": {"at 17° from the normal to the ab plane": 1.1, "at 18° from b": 6.6, "at 22° from a": 12}, "electron_density_of_states_mass_mₑ": 3.5, "effective_density_of_conduction_states_at_300_K_per_cm3": 1.6e+20, "conduction_bottom_at": "zone-boundary point k = (0.5, 0, −0.5)", "distance_to_the_next_conduction_band_eV": 0.21, "hole_mass_mₑ": 3.9, "hole_masses_by_direction_mₑ": {"at 19° from the normal to the ab plane": 1.5, "at 13° from [1−10]": 15, "at 31° from [11−1]": 31}, "hole_density_of_states_mass_mₑ": 9.0, "effective_density_of_valence_states_at_300_K_per_cm3": 6.8e+20, "valence_top_at": "zone-boundary point k = (0, 0.5, −0.5)", "distance_to_the_next_valence_band_eV": 0.02}, "structure": {"cell": {"a": 5.714, "b": 7.629, "c": 10.878, "alpha": 106.1, "beta": 104.34, "gamma": 93.67}, "sites": [["C", "2i", 0.0038, 0.265, 0.0436], ["C", "2i", 0.1737, 0.9316, 0.1871], ["C", "2i", 0.1872, 0.867, 0.0601], ["C", "2i", 0.2227, 0.3416, 0.0124], ["C", "2i", 0.2682, 0.1131, 0.4188], ["C", "2i", 0.2898, 0.7143, 0.582], ["C", "2i", 0.3401, 0.0659, 0.3005], ["C", "2i", 0.365, 0.6687, 0.4667], ["C", "2i", 0.4121, 0.244, 0.5315], ["C", "2i", 0.4347, 0.8437, 0.699], ["H", "2i", 0.0119, 0.8803, 0.2092], ["H", "2i", 0.0962, 0.0446, 0.419], ["H", "2i", 0.117, 0.648, 0.5831], ["H", "2i", 0.1677, 0.4135, 0.9381], ["H", "2i", 0.2239, 0.7988, 0.8084], ["H", "2i", 0.2527, 0.5663, 0.377], ["H", "2i", 0.3187, 0.2307, 0.9705], ["H", "2i", 0.3408, 0.9144, 0.0308], ["H", "2i", 0.3452, 0.4368, 0.1028], ["O", "2i", 0.012, 0.6831, 0.8399], ["O", "2i", 0.3659, 0.8863, 0.8111], ["Br", "2i", 0.3019, 0.3081, 0.6871]], "relaxed_in": "r²SCAN+rVV10", "starting_structure": "a measured one from the Crystallography Open Database"}, "ground_state": {"method": "r²SCAN+rVV10", "program": "dft", "energy_above_hull_meV_per_atom": 214, "magnetic_order": "none"}, "notes_on_the_results": {"on_the_method": {"known_error": "We have no test on crystals of molecules or on bands as narrow as its holes', whose masses depend strongly on the functional, and whose real carriers often hop as small polarons."}}, "run_times": {"this_property": ["r²SCAN+rVV10 single point with band energies, 6 runs (44 atoms, 24 k-points): from 8 s (bands at 1 k-point) to 29 s (bands at 320 k-points) on 16 vCPUs (AMD EPYC), summing to 1.9 min.", "BoltzTraP2, band interpolation and Boltzmann transport (44 atoms, 4 bands, 585 irreducible k-points): 6 s on 4 vCPUs (AMD EPYC).", "Together these used 31 vCPU-minutes."]}}